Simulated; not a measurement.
{"property": "formation energy and charge levels of a defect in a 2D semiconductor or insulator", "host": "monolayer MoS₂ (2H)", "formula": "MoS2", "defect": "Ti on a site of S", "symbol": "Ti_S", "series": ["Atoms on a site of S, in monolayer MoS₂, with what is put in changing", "Monolayers with Ti on the site of an anion, with the host changing"], "method": "Plane-wave PAW DFT in our DFT code, on a free-standing monolayer that repeats only in its plane, with no symmetry and no vibrations. r²SCAN+rVV10 made 89 rough relaxations in a cell of 48 sites at one k-point, from different sites, remade bonds, random moves and net spins, and from the lowest neutral shapes among 120 relaxations in the learned potential PET-MAD and in another. r²SCAN+rVV10 relaxed the lowest few at each charge in the main cell of 108 sites at Γ, and HSE06, which has no dispersion here, relaxed the lowest few of those, and each charge's shape at the next. r²SCAN+rVV10 also tried HSE06's lowest. rev-vdW-DF2 relaxed only r²SCAN+rVV10's lowest, or failing that HSE06's. Each of these three functionals has its own lattice, which is held. Forces were brought under 0.025 eV/Å. The charges from −2 to +2 were tried. The screened hybrid is a single point on HSE06's structure. It is r²SCAN with a share of exact exchange that follows the sheet's calculated screening, from 6% at short range to 100% at long range. Spin–orbit coupling is only in the values that name it, which are single points with any moment along the normal. Each listed charge's lowest state in the main cell was tested by our DFT code's search for lower electronic states. A charged cell is corrected to a lone defect by our own form of the dielectric-slab correction (after Komsa and others, Phys. Rev. X 4, 031044), with r²SCAN+rVV10's static polarisabilities and the far atoms' potentials.", "lab_check_and_known_error": "This kind missed its lab check for levels, sites and ionisation energies, and passed it for the type of doping. The levels were measured by tunnelling in Mo and W dichalcogenides on substrates, while these sheets are free, and are themselves uncertain by 0.1 to 0.35 eV. With spin–orbit shifts added, HSE06's one-electron levels missed 21 measured depths by 0.30 eV on average (14% of the gap, against a mark of 10%), mostly by being shallower, and ordered 87% of clearly different pairs rightly. Its charge transition levels missed 12 by 0.29 eV (15%), the screened hybrid's by 0.27 (14%), and both ordered only 55% rightly. HSE06 had the measured type of doping in 24 of 26 cases, and the site, shape or spin in 10 of 14, some of them measured on thicker crystals, and two hosts' ionisation energies missed by 3% on average. Before doubtful measurements were set aside those were 25 of 29, 10 of 15 and, for three hosts, 6%. No formation energy was checked against a measurement. In r²SCAN+rVV10, and mostly in Mo and W dichalcogenides, a cell about twice as large moved formation energies and levels by 0.02 eV on average (under 1% of the mean energy or gap), though a shallow carrier's can move by 0.2. In that functional VASP repeated 49 formation energies to 0.02 eV on average (0.7% of their mean size), and 99 levels to under 0.01 eV (0.3% of the gap). In 59 cases from across this kind, a search with three times the starts found an HSE06 state that was over 0.1 eV lower (4% of a typical gap) at 10 of 195 charges, by up to 0.85 eV, though at none in a Mo or W dichalcogenide.", "definitions": "A defect counts as named while its guests stay near their sites and no other atom leaves its own by most of a bond. Other defects of the same atoms, such as swaps, weren't searched in full. Charge transition levels are thermodynamic, between the lowest shapes and spins found at each charge, and include the weakly screened energy of charging a sheet in vacuum. Of the band gaps, only the screened hybrid's and G₀W₀'s have that energy too, so a level just beyond another method's edge (a negative depth) can be inside a free sheet's gap. The screened hybrid's depths can be a few tenths of an eV too large, as its gap is mostly wider than G₀W₀'s and lacks spin–orbit coupling. A substrate or a dielectric would narrow the gap, and make donors and acceptors shallower. A carrier spreads over the cell if its mean weight on the outer half of the atoms is over 60% of that on all. A charge that is only such a carrier isn't counted, and a method that doesn't hold a charge has no value for its levels. A defect that is positive at mid-gap acts as a donor, and one that is negative as an acceptor, while a neutral one may still be a deep trap. There two charges are given where a level lies within 0.1 eV, and a neutral defect's spread carrier counts as given up. The screening length is 2π times the in-plane polarisability. One-electron levels are Kohn–Sham eigenvalues above that method's valence band, aligned by the far atoms with no charge correction. They're among the ten bands on either side of the last filled one, less those that spread over the cell. Without spin or spin–orbit coupling each holds two electrons. HSE06's solid reservoirs have r²SCAN+rVV10's cells, which are scaled to its own minimum unless they hold layers, chains or molecules. In a limit that is rich in one of the host's elements, the monolayer sets the other's, and no further compound is considered. A method in which the monolayer is unstable against its elements has no such limits. Heights count from the bent sheet, and nearest atoms are in Å from the defect's middle, with z along the normal. Moments are Hirshfeld's. A small v is a vacancy.", "notes": ["In HSE06 the level to the charge +2 lies well inside the valence band, and isn't listed.", "At the charge -2, HSE06 didn't hold a further electron at the defect.", "In HSE06 the charge -1 is stable over less than 0.15 eV, which is within the method's error."], "host_values": {"lattice_constants_Å": {"HSE06": [3.15], "r²SCAN+rVV10": [3.172], "rev-vdW-DF2": [3.17]}, "bonds_in_HSE06_Å": {"Mo–S": [2.39]}, "band_gap_eV": {"HSE06": 2.22, "screened hybrid": 2.75, "r²SCAN+rVV10": 1.77, "rev-vdW-DF2": 1.73, "r²SCAN+rVV10 with spin–orbit coupling": 1.73, "G₀W₀ from r²SCAN, on HSE06's structure": 2.49}, "valence_band_from_the_vacuum_eV": {"HSE06": -6.38, "screened hybrid": -6.66, "r²SCAN+rVV10": -6.16, "rev-vdW-DF2": -6.16, "r²SCAN+rVV10 with spin–orbit coupling": -6.12}, "static_screening_length_in_r²SCAN+rVV10_Å": 42.2, "formation_energy_eV_per_formula_unit": {"HSE06": -2.92, "r²SCAN+rVV10": -2.78, "rev-vdW-DF2": -2.68}}, "formation_energy_when_neutral_eV": {"from hcp Ti and α-S": {"HSE06": 2.42, "r²SCAN+rVV10": 2.65, "rev-vdW-DF2": 2.66}, "on the two limits": "They are lower bounds, since a guest's own compounds with the host's elements may form first, which can raise them by several eV.", "Mo-rich, with Ti from hcp Ti": {"HSE06": 0.96, "r²SCAN+rVV10": 1.27, "rev-vdW-DF2": 1.32}, "S-rich, with Ti from hcp Ti": {"HSE06": 2.42, "r²SCAN+rVV10": 2.65, "rev-vdW-DF2": 2.66}}, "charge_with_the_Fermi_level_at_mid_gap": {"HSE06": "0", "screened hybrid": "0", "r²SCAN+rVV10": "0", "rev-vdW-DF2": "0"}, "charges_stable_within_the_gap": {"HSE06": [1, 0, -1], "screened hybrid": [1, 0, -1]}, "charge_transition_levels": [{"transition": "(+1/0)", "from_the_vacuum_eV": {"HSE06": -5.87, "screened hybrid": -5.89, "r²SCAN+rVV10": -5.91, "rev-vdW-DF2": -6.0, "r²SCAN+rVV10 with spin–orbit coupling": -5.9}, "above_the_valence_band_eV": {"HSE06": 0.51, "screened hybrid": 0.77, "r²SCAN+rVV10": 0.25, "rev-vdW-DF2": 0.16, "r²SCAN+rVV10 with spin–orbit coupling": 0.22}, "below_the_conduction_band_eV": {"HSE06": 1.71, "screened hybrid": 1.98, "r²SCAN+rVV10": 1.51, "rev-vdW-DF2": 1.57, "r²SCAN+rVV10 with spin–orbit coupling": 1.51}}, {"transition": "(0/-1)", "from_the_vacuum_eV": {"HSE06": -4.28, "screened hybrid": -4.2, "r²SCAN+rVV10": -4.19, "rev-vdW-DF2": -4.17, "r²SCAN+rVV10 with spin–orbit coupling": -4.19}, "above_the_valence_band_eV": {"HSE06": 2.1, "screened hybrid": 2.46, "r²SCAN+rVV10": 1.97, "rev-vdW-DF2": 1.99, "r²SCAN+rVV10 with spin–orbit coupling": 1.93}, "below_the_conduction_band_eV": {"HSE06": 0.12, "screened hybrid": 0.3, "r²SCAN+rVV10": -0.2, "rev-vdW-DF2": -0.26, "r²SCAN+rVV10 with spin–orbit coupling": -0.2}}], "agreement_of_the_methods": "HSE06, r²SCAN+rVV10 and rev-vdW-DF2 agree on the sign of the formation energy from the elements, and span 0.24 eV, or 9% of the largest. HSE06, screened hybrid, r²SCAN+rVV10 and rev-vdW-DF2 agree on its charge at mid-gap. From the vacuum, the 4 functionals' (+1/0) levels span 0.13 eV, or 6% of HSE06's gap. From the vacuum, the 4 functionals' (0/-1) levels span 0.11 eV, or 5% of HSE06's gap.", "states": [{"charge": 1, "method": "HSE06", "net_spin_μB": 1, "structure": "One Ti lies 0.37 Å outwards and 0.68 Å sideways from a site of S, with 4 S at 2.51 (×2), 3.15 and 3.17 Å and 4 Mo at 2.59 (×2), 3.10 and 3.50 Å.", "largest_moments_μB": ["Ti 1.03", "Mo 0.29", "Mo -0.25", "Mo -0.25", "Mo 0.06"], "Bader_charges_e": ["Ti +1.26"], "one_electron_levels_in_the_gap_eV": {"HSE06": ["1.89 (×2): up, empty, 52% on Mo, 24% on S, 23% on Ti", "1.29: down, empty, 56% on Mo, 26% on S, 18% on Ti", "2.14: down, empty, 60% on Mo, 24% on S, 15% on Ti"], "r²SCAN+rVV10 with spin–orbit coupling": ["0.73: empty", "1.28: empty", "1.40: empty", "1.46 (×2): empty"]}, "charge_correction_eV": 0.85, "nearest_atoms": ["Ti 0.00 0.00 1.83", "Mo -2.09 1.20 -0.10", "S 2.46 0.34 1.51", "S 0.93 -2.31 1.51", "Mo -0.61 -1.49 -0.20", "Mo 0.98 1.26 -0.20", "S -2.10 2.98 1.48", "S -3.64 0.31 1.48", "S 0.93 2.99 1.46", "S -2.13 -2.31 1.46", "S -0.59 0.33 -1.72", "Mo 2.54 -1.48 -0.07"]}, {"charge": 0, "method": "HSE06", "net_spin_μB": 0, "structure": "One Ti lies 0.24 Å outwards and 0.39 Å sideways from a site of S, with 4 Mo at 2.54 (×2), 2.79 and 3.70 Å and 4 S at 2.69 (×2) and 3.05 (×2) Å.", "Bader_charges_e": ["Ti +1.22"], "one_electron_levels_in_the_gap_eV": {"HSE06": ["0.32: filled, 52% on Mo, 24% on S, 24% on Ti"], "r²SCAN+rVV10 with spin–orbit coupling": ["0.08 (×2): filled", "0.38 (×2): filled", "1.68 (×2): empty"]}, "nearest_atoms": ["Ti 0.00 0.00 1.66", "Mo 1.85 1.07 -0.14", "Mo 0.32 -1.62 -0.27", "Mo -1.25 1.09 -0.26", "S -1.18 -2.41 1.45", "S -2.68 0.18 1.45", "S 1.85 -2.42 1.41", "S -1.17 2.81 1.41", "S 1.84 2.84 1.47", "S 3.37 0.18 1.47", "S 0.34 0.20 -1.79", "Mo -2.81 -1.62 -0.11"], "next_states_found": [{"higher_by_eV": {"HSE06": 0.41}, "net_spin_μB": 2, "structure": "One Ti lies 0.45 Å outwards and 0.50 Å sideways from a site of S, with 4 S at 2.63 (×2), 3.11 and 3.15 Å and 4 Mo at 2.67 (×2), 3.03 and 3.72 Å."}]}, {"charge": -1, "method": "HSE06", "net_spin_μB": 1, "structure": "One Ti lies 0.35 Å outwards and 0.28 Å sideways from a site of S, with 3 Mo at 2.64 (×2) and 2.84 Å and 4 S at 2.80 (×2) and 3.06 (×2) Å.", "largest_moments_μB": ["Ti 1.36", "Mo -0.22", "Mo -0.22", "Mo -0.16", "Mo 0.10"], "Bader_charges_e": ["Ti +1.17"], "one_electron_levels_in_the_gap_eV": {"HSE06": ["0.06: up, filled, 62% on Mo, 37% on S", "0.43: up, filled, 45% on Mo, 35% on Ti, 20% on S", "0.74: up, filled, 44% on Mo, 34% on Ti, 22% on S", "0.87: up, filled, 70% on Ti, 17% on Mo, 12% on S", "0.03: down, filled, 57% on Mo, 42% on S", "0.67: down, filled, 58% on Mo, 24% on S, 18% on Ti", "0.87: down, filled, 60% on Mo, 25% on S, 16% on Ti"], "r²SCAN+rVV10 with spin–orbit coupling": ["0.05 (×2): filled", "0.44: filled", "0.66 (×2): filled", "0.81: filled", "1.45: filled"]}, "charge_correction_eV": 0.68, "nearest_atoms": ["Ti 0.00 0.00 1.78", "Mo 1.79 1.03 -0.17", "Mo -1.35 1.03 -0.24", "Mo 0.22 -1.69 -0.24", "S -2.78 0.11 1.44", "S -1.29 -2.47 1.44", "S 1.76 -2.49 1.42", "S -1.27 2.76 1.42", "S 3.28 0.13 1.46", "S 1.76 2.78 1.46", "S 0.24 0.14 -1.76"]}], "run_times": ["r²SCAN+rVV10 single point in our DFT code (48 atoms): 16 s on 4 vCPUs (AMD EPYC).", "r²SCAN+rVV10 rough relaxations of the search, up to eight in turn, in our DFT code, 20 runs (48 atoms): 31 to 3,654 s each on 4 vCPUs (AMD EPYC, Intel Xeon).", "relaxations with a learned potential, and not DFT (48 atoms): 5 s on one shared H100.", "relaxations with the learned potential PET-MAD, and not DFT (48 atoms): 87 s on 16 vCPUs (Intel Xeon).", "r²SCAN+rVV10 single point in our DFT code, 6 runs (108 atoms): 25 to 112 s each on 16 vCPUs (AMD EPYC).", "r²SCAN+rVV10 relaxation in our DFT code, 12 runs (108 atoms): 56 to 558 s each on 16 vCPUs (AMD EPYC, Intel Xeon).", "HSE06 single point in our DFT code (108 atoms): 13 s on one H200.", "HSE06 relaxation in our DFT code, 8 runs (108 atoms): 11 to 23 s each on one H200.", "HSE06 relaxation in our DFT code (108 atoms): 30 s on one H100.", "HSE06 search for a lower electronic state in our DFT code, 4 runs (108 atoms): 26 to 89 s each on one H200.", "r²SCAN+rVV10 search for a lower electronic state in our DFT code, 4 runs (108 atoms): 271 to 748 s each on 16 vCPUs (AMD EPYC).", "screened hybrid single point in our DFT code (108 atoms): 22 s on one H200.", "screened hybrid single point with a search for a lower electronic state in our DFT code, 4 runs (108 atoms): 34 to 112 s each on one H200.", "rev-vdW-DF2 single point in our DFT code (108 atoms): 21 s on 16 vCPUs (AMD EPYC).", "rev-vdW-DF2 relaxation with a search for a lower electronic state in our DFT code, 4 runs (108 atoms): 51 to 285 s each on 16 vCPUs (AMD EPYC).", "r²SCAN+rVV10 spin–orbit single point in our DFT code (108 atoms): 10 s on one H200.", "r²SCAN+rVV10 spin–orbit single point with a search for a lower electronic state in our DFT code, 4 runs (108 atoms): 16 to 43 s each on one H200."]}